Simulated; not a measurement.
{"step": "BH2* → BH* + H*", "face": "Ru(10-11)", "about": "Part of a network of reactions for the thermal atomic layer deposition of Ru on itself. The slab was cut from the crystal at rev-vdW-DF2's lattice (a = 2.711, c = 4.276 Å), and is 6.5 Å thick, with its lowest 50% of atoms held. In rev-vdW-DF2 its surface energy is 10% above that of the lowest face that was tried, (0001). In rev-vdW-DF2's tests of this slab with Cl, CO and an adatom, a finer k-mesh than the energies' moved an energy of adsorption by up to 0.02 eV (1.0%), a wider cell (where the site was the same) by 0.008 eV (0.4%), and more held layers by 0.09 eV (4.8%), where the percentages are of those energies' mean size.", "method": "Plane-wave PAW DFT in our DFT code. rev-vdW-DF2 made the structures and vibrations, from starts that learned potentials proposed, and r²SCAN+rVV10, optB88-vdW and RPBE are single points on those structures. optB88-vdW is close kin to rev-vdW-DF2, so their agreement shows little, and RPBE has no dispersion, so it binds large fragments too weakly. A star marks what is adsorbed. Each fragment is alone in its cell on a clean face, where a film that grows is crowded and rough. Energies are electronic, with no zero-point energy unless they say so. The slab is Ru56, with its lowest 28 atoms held, in a cell of 0.93 nm² by 22.5 Å, with a dipole correction. Its k-mesh is 2×2 shifted for structures and 3×3 for energies, which are extrapolated from a Gaussian smearing of 0.2 eV. Each energy had a search for lower electronic states. rev-vdW-DF2's also tested for a magnet, and the other methods have spin only where it found one. Wavenumbers are with the slab held still, so by the reduced mass the stretch of a bond to one of its atoms is too low, by up to about half where that atom is much the lighter. Reactants and products are each at their lowest found, and apart, from runs that aren't among those timed here. Atoms count as bonded within 1.22 times the sum of their covalent radii plus 0.1 Å, and hollows of different stacking aren't told apart.", "search": "The learned potential PET-MAD began 18 scans and 40 guesses with the bonds half made, and refined the lowest, which it also tried at 24 other places. Another learned potential climbed from 32 copies of the lowest tops. DFT tried 4 of the lowest paths, and a lower one may exist. Moves between sites and conformers are taken to be faster than the step. One calculator jumped between all these structures, which is the likely cause of any warning on its trajectory's energy.", "known_errors": ["Against 15 barriers of small molecules on Ru, Rh, Ir and NiAl, derived from measurements (three are those of functionals that match molecular beams, one of them RPBE), the mean absolute error was 0.41 eV (46% of the mean size) in rev-vdW-DF2, 0.50 (55%) in r²SCAN+rVV10, 0.35 (39%) in optB88-vdW and 0.16 (18%) in RPBE. On average rev-vdW-DF2 put the 7 from the gas 0.56 eV (77%) too low, the 5 splittings on the surface 0.29 eV (31%) too low and the 3 recombinations 0.28 eV (22%) too high. In rev-vdW-DF2, 29 differences between them of over 0.2 eV (0.87 on average) were 58% off, and 86% had the right sign. So rev-vdW-DF2 missed our pass mark (0.2 eV and 25%, with differences under 50% off and 85% right in sign). RPBE met it. Trends between faces are barely tested. No measured case had a halogen, a precursor or a large ligand, or was on Mo or a silicide.", "A random 162 steps were searched again on PET-MAD alone, about three times as hard and from another seed. In rev-vdW-DF2 its top was over 0.1 eV lower (about 14% of a typical barrier) in 24, and that much higher in 11. Only 10 of the lower ones were converged saddles that lead to the products, and those were at most 0.5 eV lower.", "As a test of the program alone, VASP made r²SCAN+rVV10 single points on the same structures for 1099 steps of smaller fragments without spin. Its barriers differed from our DFT code's by a mean 0.004 eV (0.6% of their mean size), and by at most 0.03."], "outcome": "The top is a saddle that was converged on DFT's forces, with a negative curvature along its mode. DFT relaxations from its two sides gave the structures before and after it. Those could stop at 0.05 eV/Å, so either may be a shelf and no true minimum.", "top_above_the_reactants_eV": {"rev-vdW-DF2": 0.07, "r²SCAN+rVV10": 0.08, "optB88-vdW": 0.05, "RPBE": 0.04, "range": "0.04 eV, of values near zero (0.03 eV without RPBE)"}, "reaction_energy_eV": {"rev-vdW-DF2": -0.4, "r²SCAN+rVV10": -0.45, "optB88-vdW": -0.41, "RPBE": -0.42, "range": "0.05 eV, 12% of their mean size (0.05 eV without RPBE)", "signs": "agree"}, "rates": {"about": "By transition-state theory, at kT/h over the highest in free energy of the top and the two sides, with no tunnelling, diffusion or count of equivalent paths. Where two fragments meet, a constant is per site, and is to be multiplied by both coverages. The adsorbate's atoms vibrate harmonically on a rigid slab, with imaginary modes and those under 50 cm⁻¹ raised to that, which understates the entropy of what is loosely bound.", "°C": [200, 300, 400], "forward": {"rev-vdW-DF2_zero_point_change_to_the_top_eV": -0.02, "rev-vdW-DF2_prefactor_over_the_top_at_300_°C_per_s": "7.6e+12", "log10_rate_constant_per_s": {"rev-vdW-DF2": [12.3, 12.5, 12.6], "r²SCAN+rVV10": [12.2, 12.4, 12.5], "optB88-vdW": [12.5, 12.6, 12.7], "RPBE": [12.7, 12.8, 12.8], "range": [0.5, 0.4, 0.3], "range_without_RPBE": [0.3, 0.2, 0.2]}}, "backward": {"rev-vdW-DF2_zero_point_change_to_the_top_eV": -0.01, "rev-vdW-DF2_prefactor_over_the_top_at_300_°C_per_s": "8.2e+12", "log10_rate_constant_per_s": {"rev-vdW-DF2": [8.0, 8.9, 9.5], "r²SCAN+rVV10": [7.4, 8.4, 9.1], "optB88-vdW": [8.1, 8.9, 9.6], "RPBE": [8.1, 9.0, 9.6], "range": [0.7, 0.6, 0.5], "range_without_RPBE": [0.7, 0.5, 0.5]}}}, "in_rev-vdW-DF2": {"apart": {"BH2*": "B to 4 Ru; H to 1 Ru (×2)", "BH*": "B to 4 Ru", "H*": "H to 3 Ru"}, "along_the_path": {"before": {"eV_against_the_top_on_the_structures_mesh": -0.04, "parting_B1–H3_Å": 1.43, "bonded": "B to 4 Ru; H to 2 Ru"}, "top": {"eV_against_the_top_on_the_structures_mesh": 0.0, "parting_B1–H3_Å": 1.75, "bonded": "B to 4 Ru; H to 2 Ru"}, "after": {"eV_against_the_top_on_the_structures_mesh": -0.35, "parting_B1–H3_Å": 2.94, "bonded": "B to 4 Ru; H to 2 Ru"}}, "at_the_top": {"bonds_to_the_slab_Å": {"B1–Ru(s)": [2.18, 2.2, 2.25, 2.27], "H3–Ru(s)": [1.81, 1.83]}, "own_bonds_Å": {"B1–H2": 1.22}, "bader_charge_e": -0.25, "bader_charges_e": {"B1": 0.46, "H2": -0.53, "H3": -0.18}, "work_function_eV": {"clean": 5.2, "with_it": 5.24}, "d_band_centre_of_the_bonded_atoms_when_clean_eV": -1.38, "largest_move_of_a_slab_atom_Å": 0.07, "wavenumbers_cm-1": "506i 358 373 388 494 655 920 1289 2424", "structure_Å": "B1 0.00 0.00 1.02; H2 0.03 0.21 2.21; H3 0.06 -1.74 1.08; Ru(s) 1.27 -1.41 -0.22; Ru(s) 1.28 1.28 -0.24; Ru(s) -1.42 1.33 0.02; Ru(s) -1.43 -1.45 0.06"}}, "run_times": ["a search for a fragment's poses with the learned potential PET-MAD (59 atoms): 70 s on 16 vCPUs (AMD EPYC).", "a search for a step's saddles with the learned potential PET-MAD (59 atoms): 234 s on 16 vCPUs (AMD EPYC).", "rev-vdW-DF2 search for a saddle and its ends in our DFT code, with the learned potential PET-MAD choosing the steps, 2 runs (59 atoms): 249 to 759 s each on 16 vCPUs (AMD EPYC).", "rev-vdW-DF2 relaxation of a slab in our DFT code (56 atoms): 27 s on 16 vCPUs (AMD EPYC).", "rev-vdW-DF2 single point on a slab in our DFT code, with a search for lower electronic states, 3 runs (56 to 59 atoms): 19 to 218 s each on 16 vCPUs (AMD EPYC).", "r²SCAN+rVV10 single point on a slab in our DFT code, with a search for lower electronic states, 2 runs (56 to 59 atoms): 134 to 165 s each on 16 vCPUs (AMD EPYC).", "optB88-vdW single point on a slab in our DFT code, with a search for lower electronic states, 2 runs (56 to 59 atoms): 45 to 58 s each on 16 vCPUs (AMD EPYC).", "RPBE single point on a slab in our DFT code, with a search for lower electronic states, 2 runs (56 to 59 atoms): 28 to 65 s each on 16 vCPUs (AMD EPYC, Intel Xeon).", "searches for saddles and their ends with a learned potential, and not DFT (59 atoms): 18 s on one shared H100.", "rev-vdW-DF2 force constants of an adsorbate by finite differences in our DFT code (59 atoms): 271 s on 16 vCPUs (Intel Xeon)."]}